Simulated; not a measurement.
{"formula": "CrMnCo4", "space_group": "C2/m", "property": "magnetic ground state among collinear orders", "method": {"name": "r²SCAN", "program": "dft", "known_error": "On metals of V to Ni other than oxides and halides in our tests, it told rightly whether a magnet has a net moment or is an antiferromagnet in 82 of 96, made strong magnets' net moments 14% too large on average, and gave moments to 13 of 22 that have no magnetic order. Its competing phases and elements may have used any of our builds. Put on one zero, their energies agreed within 0.13 meV per atom in nine of ten, but about one magnetic run in fifty ended in another state."}, "notes": ["The moments are spins alone, and a site's is that within a sphere whose radius is about 0.4 of its atom's shortest bond.", "A label such as Co1 counts that element's sites, in the structure's order.", "Moments that are too large can reverse the polarisation's sign, as they do in iron.", "r²SCAN puts the magnetic metals Cr, Fe and Co too low in energy beside many of their compounds, so one that has been made can seem unstable, most of all where that element is among its competing phases.", "In our tests r²SCAN made most magnetic metals' net moments too large, a few by over half. A weak moment can be several times too large, and even a large one may not be real."], "caution": "Some of these results are doubtful; see the notes after them.", "structure": {"cell": {"a": 7.623, "b": 3.803, "c": 4.925, "beta": 101.31}, "sites": [["Cr", "2a", 0, 0, 0], ["Mn", "2c", 0, 0, 0.5], ["Co", "4i", 0.3228, 0, 0.1764], ["Co", "4i", 0.3377, 0, 0.6781]], "relaxed_in": "r²SCAN", "starting_structure": "a calculated one from the Alexandria database"}, "values": {"magnetic_order": "ferrimagnetic", "kind_of_order_is_decided_in_this_method": true, "net_moment_μB_per_formula_unit": 6.51, "magnetisation_T": 1.08, "site_moments_μB": {"Cr": -2.98, "Mn": 3.22, "Co1": 1.74, "Co2": 1.78}, "spin_polarisation_at_fermi_level_percent": -44, "list_of_orders": [{"order": "the ground state's order (spins opposed in all of the Co1–Cr pairs at 2.44 Å, none of the Co1–Co2 pairs at 2.45 Å and all of the Cr–Mn pairs at 2.46 Å)", "energy_meV_per_magnetic_atom": 0}, {"order": "Cr and Co opposed to Mn (spins opposed in none of the Co1–Cr pairs at 2.44 Å, none of the Co1–Co2 pairs at 2.45 Å and all of the Cr–Mn pairs at 2.46 Å) (2.4 μB on Cr)", "energy_meV_per_magnetic_atom": 88}, {"order": "spins opposed in all of the Co1–Cr pairs at 2.44 Å, half of the Co1–Co2 pairs at 2.45 Å and all of the Cr–Mn pairs at 2.46 Å", "energy_meV_per_magnetic_atom": 133}]}, "ground_state": {"method": "r²SCAN", "program": "dft", "energy_above_hull_meV_per_atom": 159}, "notes_on_the_results": {"notes": ["By their coarse meshes of k-points, the list's energies can be several meV off.", "The polarisation is averaged over about 0.1 eV, and is negative since it favours the minority spin.", "Spins are opposed in all of the Co1–Cr pairs at 2.44 Å and in none of the Co1–Co2 pairs at 2.45 Å.", "This is the lowest state found from 43 collinear starts. The list's distances and energies, per Cr or Mn or Co atom, are from rougher runs with fewer k-points, on the structure relaxed from parallel spins. Some spins of a parallel start turned over by themselves, so there is no relaxed parallel state to compare with. One of the rougher runs did end with its spins parallel (1.6 μB on Cr), at +165 on the list's scale. The list leaves out further states, from +140 up."]}}